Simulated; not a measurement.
{"property": "binding of a point defect to a dislocation", "host": "InP", "host_structure": "zinc-blende", "dislocation": "Lomer edge dislocation", "burgers_vector": "1/2⟨110⟩, 4.18 Å long", "line": "⟨110⟩", "glide_plane": "{001}", "core": "P core", "form": "5/7 ring (rings as seen along the line)", "defect": "P vacancy", "series": ["Substitutes for P, and its vacancy, at the Lomer edge dislocation (P core) in InP, by defect", "P vacancy at the dislocations of InP, by dislocation"], "definition": "The defect's energy in the perfect crystal less that at its best place found at the core, each over the same cell without it, so that a positive value means attraction. The defect is defined by the atoms added and removed, and may take any shape. The main value has the Fermi level at the middle of each method's own gap, and on each side the charge that HSE06 makes stable there, among those found. The cores' own bands keep their filling.", "cell": "A periodic cell of 560 atoms, 16.7 Å long along the line, has two straight dislocations of opposite sign. Each lies 21 Å from the nearest other, and the cell was strained to cancel its mean stress, except along the line. The two cores are chemically unlike, and can carry opposite charges, which shifts each one's electrostatic potential. One dislocation takes the defect.", "method": "Plane-wave PAW DFT in our DFT code, at 0 K, with no vibrations or spin–orbit coupling. Every run has a cutoff of 330 eV (the middle of its fade, and below the program's default for many elements) and Gaussian smearing of 0.01 eV. r²SCAN relaxed the structures, at its own lattice. The values in HSE06 and a dielectric-dependent r²SCAN hybrid (10.3% exact exchange, which is 1/ε∞ in r²SCAN) are single points on those. Each supercell's energy follows our DFT code's search for lower electronic states, magnetic ones included. The reference is a perfect supercell of 576 atoms with the same length along the line. Forces are under 0.02 eV/Å, at the k-point (¼, ¼, ¼). Charged cells have Kumagai and Oba's correction, with r²SCAN's static permittivity (a mean of 12.7), and the two cells are aligned by the potential at the atoms farthest from the cores. A charge counts only where our own test finds its carriers bound to the defect, and not spread through the cell or along a core. A carrier that only a hybrid's own relaxation would trap is missed.", "search": "At the core the learned potential PET-MAD made 55 relaxations, from unlike sites and from random leaps. At each charge of the main search another learned potential relaxed 35 starts. In 156 more in all, a neighbour had filled the vacancy. DFT relaxed 34 structures: the lowest of those and some sites picked for their strain or bonding, and at other charges its own lowest and some with a bond opened. The perfect crystal was searched likewise, with 28 in DFT.", "known_errors": "This kind of calculation missed its small check against measurements. In Si, r²SCAN binds neutral O 44% and neutral B 90% more strongly than measured, and neutral Au 53% more weakly, though measurements average over sites. A weaker check of sites, mostly against images of nitride alloys, passed with 9 of 10: in eight cases in GaN, AlN and diamond (four from one experiment) r²SCAN puts the solute on the observed side of the core, as its size alone would, and in GaN it picks the dislocation that gathers more Al, but not the one that gathers more Mg. Binding energies in other hosts, and the charge levels, are unchecked. In 15 repeats, a cell with 1.8 times the atoms changed r²SCAN's binding by 0.025 eV (3%) on average, and by up to 0.08 eV (20%) for a charged dopant in GaAs. In 5, a longer line changed it by 0.016 eV (1%) on average. In 29 random cases, two searches from different seeds, one twice as wide and neither with exchanges of atoms, gave main values within 0.05 eV in 25. For a vacancy and an interstitial in SiC they differed by 0.6 and 0.7 eV (19 and 66%). In 6 cases the energy at some charge differed by over 0.1 eV, so the other charges and the levels are less sure. On 67 bindings in 14 semiconductors, r²SCAN in VASP differed by 0.024 eV (2%) on average, and at most by 0.18 eV (43%), for Cu in InP. That leaves out five in which VASP ended in another spin state, and those in which it gave no value. In 58 tests of r²SCAN, PBEsol and RPBE on small cells, these settings gave forces within 0.5% of those at 600 eV with the default cores.", "doubts": ["A charged defect's binding here includes the electrostatic potential of a charged line, which depends on the distance to the other core, and in a real crystal on its screening.", "Some of these results are doubtful; see the notes after them."], "charge": {"at_the_core": 1, "in_the_perfect_crystal": 1}, "binding_energy_eV": {"r²SCAN": 1.22, "HSE06": 1.24, "dielectric-dependent r²SCAN hybrid": 1.23}, "by_charge": {"+3": {"r²SCAN at the core": "leaves holes in a band", "r²SCAN in the perfect crystal": "4 In at 3.13–3.14 Å from the defect's middle, 0.0 μB, and metastable, as freeing carriers to a band gains 0.08 eV"}, "+2": {"r²SCAN at the core": "not calculated", "r²SCAN in the perfect crystal": "4 In at 2.68–2.86 Å from the defect's middle, 1.0 μB, and metastable, as freeing carriers to a band gains 0.20 eV"}, "+1": {"r²SCAN at the core": "4 In at 2.09–2.69 Å from the defect's middle, 0.0 μB", "r²SCAN in the perfect crystal": "3 In at 2.16–2.86 Å from the defect's middle, 0.0 μB", "binding_eV": {"r²SCAN": 1.22, "HSE06": 1.24}}, "0": {"r²SCAN at the core": "4 In at 2.00–2.17 Å from the defect's middle, 1.0 μB, but not stable while the clean core is neutral, so the core itself may hold these carriers", "r²SCAN in the perfect crystal": "4 In at 2.28–2.29 Å from the defect's middle, 1.0 μB"}, "−1": {"r²SCAN at the core": "2 In + 1 P at 2.11–2.13 Å from the defect's middle, 0.0 μB, but not stable while the clean core is neutral, so the core itself may hold these carriers", "r²SCAN in the perfect crystal": "4 In at 2.20–2.21 Å from the defect's middle, 0.0 μB"}, "−2": {"r²SCAN at the core": "3 In + 1 P at 1.91–2.30 Å from the defect's middle, 1.0 μB, but not stable while the clean core is neutral, so the core itself may hold these carriers", "r²SCAN in the perfect crystal": "4 In at 2.11 Å from the defect's middle, 1.0 μB, and metastable, as freeing carriers to a band gains 0.55 eV"}, "−3": {"r²SCAN at the core": "3 In + 1 P at 1.73–2.34 Å from the defect's middle, 0.0 μB, but not stable while the clean core is neutral, so the core itself may hold these carriers", "r²SCAN in the perfect crystal": "4 In at 2.02–2.03 Å from the defect's middle, 0.0 μB, and metastable, as freeing carriers to a band gains 1.07 eV"}}, "charge_levels": {"about": "Transitions between the charges that count, in eV above the perfect crystal's valence edge, so with no shallow, hydrogen-like ones. HSE06 has only the charges that r²SCAN makes stable in or near its gap, at the core or in the crystal. The core's are given only within the window in which the clean core stays neutral, as judged by the clean array's bands and by opening a bond to trap two carriers.", "r²SCAN": {"crystal's_gap": 1.03, "in_the_perfect_crystal": {"+1/−1": 0.76}, "window": [0.37, 0.61], "at_the_core": "none found", "binding_eV_with_the_Fermi_level_at_the_window's_ends": [1.22, 1.22]}, "HSE06": {"crystal's_gap": 1.36, "in_the_perfect_crystal": {"+3/+1": 0.28, "+1/−1": 1.07}, "window": [0.44, 0.91], "at_the_core": "none found", "binding_eV_with_the_Fermi_level_at_the_window's_ends": [1.24, 1.24]}}, "structures_in_r²SCAN": {"about": "Of the main states. Atoms are given in Å from the middle of the defect, with z along the line, and at the core y normal to {001}. The crystal's nearest neighbours are 2.56 Å apart.", "clean_core": {"period_ang": 4.18, "in_8.35_ang_of_line": {"rings_of_3_4_5_or_7_atoms": {"5": 4, "7": 4}, "atoms_without_their_four_usual_neighbours": {"P bonded to 3 In and 1 P": 4}}, "shortest_and_longest_bonds_ang": {"In–P": [2.47, 2.72], "P–P": [2.23, 2.23]}, "least_and_greatest_bond_angle_deg": [92, 129]}, "at_the_core": {"ang_from_the_core's_middle": 3.4, "side": "the extra half-plane's (compressed)", "clean_site's_Voronoi_volume_percent_over_the_crystal's": -10.0, "clean_site's_neighbours": {"In": 4}, "electron's_potential_energy_at_the_clean_site_over_the_far_atoms'_eV": 0.24, "nearest_atoms": "4 In at 2.09–2.69 Å from the defect's middle", "ang_off_its_site": 0.0, "host_atoms_that_moved_over_0.3_bonds": 0, "moment_added_to_the_cell_muB": 0.0, "charge_correction_eV": 0.06, "atoms": ["In -1.51 -1.44 0.09", "In 1.51 -1.45 0.09", "In 0.00 1.07 1.85", "In 0.00 1.46 -2.26", "P 1.12 -2.97 -1.99", "P -1.12 -2.97 -1.99", "P 3.75 -0.36 0.01", "P -3.76 -0.36 0.01", "P 2.02 2.54 2.01", "P -2.02 2.54 2.01", "P -1.12 -3.05 2.09", "P 1.11 -3.05 2.09", "P -2.13 2.64 -2.04", "P 2.13 2.64 -2.04", "P 0.00 -0.01 4.11", "P 0.00 -0.02 -4.21", "In 2.10 4.07 0.03", "In -2.10 4.07 0.03"]}, "in_the_perfect_crystal": {"nearest_atoms": "3 In at 2.16–2.86 Å from the defect's middle", "ang_off_its_site": 0.0, "host_atoms_that_moved_over_0.3_bonds": 0, "moment_added_to_the_cell_muB": 0.0, "charge_correction_eV": 0.06, "atoms": ["In -1.04 0.57 -1.80", "In -0.08 -2.16 -0.14", "In 2.70 0.94 -0.03", "In -1.38 0.94 2.35", "P -1.16 3.21 -2.01", "P 1.13 -3.27 1.94", "P -3.56 -0.02 -2.06", "P -2.38 -3.35 -0.02", "P 0.00 -0.02 -4.11", "P 1.17 -3.35 -2.08", "P 3.61 -0.01 2.11", "P 2.40 3.43 0.00", "P -1.20 3.43 2.08", "P 0.02 -0.01 4.20", "P 3.63 -0.02 -2.14", "P -3.67 -0.03 2.08"]}}, "notes_on_the_results": {"doubts": ["So whatever happens over about 5 Å from a core may owe more to the cell than to a lone dislocation."]}, "run_times": ["r²SCAN relaxation of the host alone in the dipole's cell, with a search for lower electronic states, in our DFT code (560 atoms): 52 s on one H200.", "a search of a defect's sites and shapes, with the learned potential PET-MAD, 2 runs (560 to 576 atoms): 140 to 226 s each on 16 vCPUs (AMD EPYC, Intel Xeon).", "r²SCAN relaxation of the defect in the dipole's cell, with a search for lower electronic states, in our DFT code, 34 runs (559 atoms): 48 to 529 s each on one H100.", "relaxations with a learned potential, and not DFT, 22 runs (559 to 575 atoms): 4 to 14 s each on one shared H100.", "HSE06 single point of the defect in the dipole's cell, with a search for lower electronic states, in our DFT code, 4 runs (559 atoms): 116 to 122 s each on one H100.", "HSE06 single point of the host alone in the dipole's cell, with a search for lower electronic states, in our DFT code (560 atoms): 99 s on one H200.", "r²SCAN relaxation of carriers that the clean core traps, in the dipole's cell, with a search for lower electronic states, in our DFT code, 2 runs (560 atoms): 76 to 107 s each on one H200.", "dielectric-dependent r²SCAN hybrid single point of the defect in the dipole's cell, with a search for lower electronic states, in our DFT code (559 atoms): 145 s on one H100.", "dielectric-dependent r²SCAN hybrid single point of the host alone in the dipole's cell, with a search for lower electronic states, in our DFT code (560 atoms): 132 s on one H200.", "r²SCAN relaxation of the host alone in the perfect supercell, with a search for lower electronic states, in our DFT code (576 atoms): 46 s on one H100.", "r²SCAN relaxation of the defect in the perfect supercell, with a search for lower electronic states, in our DFT code, 28 runs (575 atoms): 47 to 193 s each on one H100.", "HSE06 single point of the defect in the perfect supercell, with a search for lower electronic states, in our DFT code, 3 runs (575 atoms): 122 to 126 s each on one H100.", "HSE06 single point of the host alone in the perfect supercell, with a search for lower electronic states, in our DFT code (576 atoms): 111 s on one H200.", "dielectric-dependent r²SCAN hybrid single point of the defect in the perfect supercell, with a search for lower electronic states, in our DFT code (575 atoms): 163 s on one H100.", "dielectric-dependent r²SCAN hybrid single point of the host alone in the perfect supercell, with a search for lower electronic states, in our DFT code (576 atoms): 148 s on one H200."]}